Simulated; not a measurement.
{"formula": "MnNi12Ga3", "space_group": "P4/mmm", "property": "plasma frequency and Fermi velocity", "method": {"name": "r²SCAN", "program": "The DFT code and BoltzTraP2 26.3.1", "known_error": "In our tests on 28 metals, its plasma frequencies missed the measured ones by 13% in the median and were mostly too high, most of all in the magnets Fe and FeSn, at 1.7 and 2.6 times the measured."}, "notes": ["BoltzTraP2 interpolated the bands from 300 irreducible k-points. The sums over the Fermi surface are at 300 K, without spin–orbit coupling. The plasma frequency is Drude's, unscreened. All electrons are taken to have one mean free path λ, which isn't calculated. Correlations that make electrons heavier are left out.", "These are the figures of the magnetic order that is given, and can change much with that order.", "The remaining notes are on the crystal's structure and ground state.", "r²SCAN can give a metal moments that are too large, or that the real one lacks, and can choose the wrong order."], "structure": {"cell": {"a": 3.547, "c": 14.122}, "sites": [["Mn", "1a", 0, 0, 0], ["Ni", "1c", 0.5, 0.5, 0], ["Ni", "1d", 0.5, 0.5, 0.5], ["Ni", "2h", 0.5, 0.5, 0.2505], ["Ni", "4i", 0, 0.5, 0.1255], ["Ni", "4i", 0, 0.5, 0.3748], ["Ga", "1b", 0, 0, 0.5], ["Ga", "2g", 0, 0, 0.2503]], "relaxed_in": "r²SCAN", "starting_structure": "a calculated one from the Alexandria database"}, "values": {"plasma_frequency_eV": 3.69, "rms_fermi_velocity_1e5_m_per_s": 3.32, "resistivity_times_mean_free_path_1e-16_ohm_m2": 13.6, "lowest_plasma_frequency_eV": 3.15, "highest_plasma_frequency_eV": 3.93, "resistivity_times_mean_free_path_along_best_axis_1e-16_ohm_m2": 11.8, "resistivity_times_mean_free_path_along_worst_axis_1e-16_ohm_m2": 19.1, "spin_polarisation_of_current_percent": 32}, "ground_state": {"method": "r²SCAN", "program": "dft", "energy_above_hull_meV_per_atom": 5, "magnetic_order": "ferromagnetic"}, "notes_on_the_results": {"notes": ["The plasma frequency is 3.93 eV in the ab plane and 3.15 along c, with a root mean square of 3.69.", "The resistivity times λ is 11.8 × 10⁻¹⁶ Ω m² in the ab plane and 19.1 along c, with a harmonic mean of 13.6.", "The mean plasma frequency is 2.99 eV for the majority spin and 2.16 eV for the minority spin, which add in squares. In these sums the two spins have 0.18 and 0.35 states per eV and atom, with root-mean-square velocities of 4.63 and 2.38 × 10⁵ m/s. With one relaxation time, the current's spin polarisation is 32%, in favour of the majority spin."]}, "run_times": {"this_property": ["r²SCAN single point with band energies, 8 runs (16 atoms, 1,176 k-points, spin-polarised): from 36 s (bands at 150 k-points) to 2.0 min (bands at 128 k-points) on 16 vCPUs, summing to 7.9 min.", "BoltzTraP2, band interpolation and Boltzmann transport, 3 runs (16 atoms): from 8 s (28 bands, 56 irreducible k-points) to 12 s (27 bands, 300 irreducible k-points) on 4 vCPUs (AMD EPYC), summing to 29 s.", "Together these used 2.1 vCPU-hours."]}}